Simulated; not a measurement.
{"formula": "BaNiCuP2", "space_group": "I-4m2", "property": "orbital make-up of the electronic states", "method": {"name": "r²SCAN, with Löwdin's projections of the states", "program": "our DFT code", "known_error": "In our tests on 61 crystals, our DFT code and VASP agreed within 0.05 eV on a centre and 1 point on a share nine times in ten, but another choice of orbitals often changes a share by 10 to 60% of itself, and typically moves a centre by 0.1 eV, or by 0.3 for an early metal's d and 0.7 for a metal's p."}, "notes": ["Our DFT code projects the states on free atoms' orbitals, made orthogonal by Löwdin's method, and our own script averages over energy, so counts and shares are approximate.", "A shell's centre is the mean energy of the middle 80% of its filled states, over all its element's atoms, and its marks are the means around their 10% and 90% points. Its count includes its share of the bonds, so a formally empty shell has one too.", "Energies are from the Fermi level, and states are counted down to −12 eV, or −17 for Ba 5p and P 3p. A shell may have gaps between its marks, so its centre is a mean and needn't be a level. Weight in a distant band can pull a mark far out, and the centre too.", "Densities of states are of both spins, and are converged to about 5%, except beside narrow peaks and in dips. Those at the Fermi level are averaged over about 0.1 eV, so beside a steep edge they take in its tail.", "The rest of the states lies in shells that aren't named, such as most elements' outer s, or in no orbital, as between the atoms. Most metals' empty p shells aren't projected on, so their neighbours' counts and shares take in part of that weight.", "The empty d shell of Ba is projected on for the shares, and not for the counts.", "The d shell of Ba is wide enough to take in part of the neighbours' states, so its weight at the Fermi level can be too high.", "These states are calculated without spin–orbit coupling, which would split Ba 5p."], "values": {"filled_shells": {"Ba 5p": {"electrons_per_atom": 6.0, "centre_eV": -13.58, "lower_mark_eV": -14.1, "upper_mark_eV": -12.4}, "Ni 3d": {"electrons_per_atom": 8.9, "centre_eV": -2.27, "lower_mark_eV": -4.0, "upper_mark_eV": -0.8}, "Cu 3d": {"electrons_per_atom": 9.7, "centre_eV": -3.73, "lower_mark_eV": -5.0, "upper_mark_eV": -2.1}, "P 3p": {"electrons_per_atom": 4.3, "centre_eV": -3.55, "lower_mark_eV": -5.7, "upper_mark_eV": -0.6}}, "states_at_the_fermi_level_per_eV_per_atom": 0.59, "mean_states_per_eV_per_atom_in_ranges_from_the_fermi_level": {"−1.5 to 0 eV": 0.68, "−0.3 to 0 eV": 0.63, "0 to 0.3 eV": 0.52, "0 to 1.5 eV": 0.39}, "shares_at_the_fermi_level_percent": {"P 3p": 42, "Ni 3d": 27, "Ba 5d": 15, "Cu 3d": 8, "the rest": 9}, "states_at_the_fermi_level_per_eV_per_atom_of_its_element": {"Ba 5d": 0.43, "Ni 3d": 0.81, "Cu 3d": 0.23, "P 3p": 0.61}}, "structure": {"cell": {"a": 3.976, "c": 11.908}, "sites": [["Ba", "2a", 0, 0, 0], ["Ni", "2c", 0, 0.5, 0.25], ["Cu", "2d", 0, 0.5, 0.75], ["P", "4e", 0, 0, 0.3443]], "relaxed_in": "r²SCAN", "starting_structure": "a calculated one from the Alexandria database"}, "ground_state": {"method": "r²SCAN", "program": "our DFT code", "energy_above_hull_meV_per_atom": 35, "magnetic_order": "none"}, "notes_on_the_results": {"notes": ["Within 1.5 eV of the Fermi level the density of states, per eV and atom and averaged over about 0.1 eV, is highest (0.86) at −1.30 eV. Within 1.5 eV of the Fermi level it is lowest (0.16) at the upper end of that range."]}, "run_times": {"this_property": ["Our DFT code, r²SCAN single point with density of states, 2 runs (5 atoms, 10×10×10 k-mesh, 17×17×17 k-mesh for the density of states): 60 to 61 s each on 4 vCPUs (AMD EPYC).", "Of these, the runs added for the analysis of the shells (methods run: r²SCAN) used 4.1 vCPU-minutes.", "Of these, the runs added for the analysis of the Fermi level (methods run: r²SCAN) used 4.0 vCPU-minutes.", "A calculation may also rest on runs that weren't added for it."]}}